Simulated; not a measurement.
{"formula": "La2Ir2Al", "space_group": "Immm", "property": "plasma frequency and Fermi velocity", "method": {"name": "r²SCAN", "program": "The DFT code and BoltzTraP2 26.3.1", "known_error": "In our tests on 28 metals, its plasma frequencies missed the measured ones by 13% in the median and were mostly too high, most of all in the magnets Fe and FeSn, at 1.7 and 2.6 times the measured."}, "notes": ["BoltzTraP2 interpolated the bands from 16357 irreducible k-points. The sums over the Fermi surface are at 300 K, without spin–orbit coupling. The plasma frequency is Drude's, unscreened. All electrons are taken to have one mean free path λ, which isn't calculated. Correlations that make electrons heavier are left out."], "values": {"plasma_frequency_eV": 3.47, "rms_fermi_velocity_1e5_m_per_s": 4.03, "resistivity_times_mean_free_path_1e-16_ohm_m2": 18.5, "lowest_plasma_frequency_eV": 2.65, "highest_plasma_frequency_eV": 4.31, "resistivity_times_mean_free_path_along_best_axis_1e-16_ohm_m2": 13.5, "resistivity_times_mean_free_path_along_worst_axis_1e-16_ohm_m2": 26.6}, "structure": {"cell": {"a": 4.199, "b": 5.948, "c": 8.961}, "sites": [["La", "4i", 0, 0, 0.305], ["Ir", "4g", 0, 0.2495, 0], ["Al", "2b", 0, 0.5, 0.5]], "relaxed_in": "r²SCAN", "starting_structure": "a calculated one from the Alexandria database"}, "ground_state": {"method": "r²SCAN", "program": "dft", "energy_above_hull_meV_per_atom": 33, "magnetic_order": "none"}, "notes_on_the_results": {"notes": ["The plasma frequency is 4.31 eV along a, 3.25 along b and 2.65 along c, with a root mean square of 3.47. On their own k-mesh, these sums have 0.64 states per eV and atom at the Fermi level.", "The resistivity times λ is 13.5 × 10⁻¹⁶ Ω m² along a, 19.7 along b and 26.6 along c, with a harmonic mean of 18.5.", "The remaining notes are on the crystal's structure and ground state.", "The crystal lies 33 meV per atom above another structure of this formula, one from Alexandria in space group C2/c."]}, "run_times": {"this_property": ["r²SCAN single point with band energies, 2 runs (5 atoms, 576 k-points): 17 s (bands at 136 k-points) and 20 s (bands at 298 k-points) on 4 vCPUs (Intel Xeon).", "r²SCAN single point with band energies, 17 runs (5 atoms, 576 k-points): from 8 s (bands at 320 k-points) to 64 s (bands at 2,337 k-points) on 16 vCPUs, summing to 5.6 min.", "BoltzTraP2, band interpolation and Boltzmann transport, 4 runs (5 atoms, 5 bands): from 5 s (136 irreducible k-points) to 27 s (2,158 irreducible k-points) on 4 vCPUs (AMD EPYC), summing to 44 s.", "BoltzTraP2, band interpolation and Boltzmann transport, 2 runs (5 atoms, 5 bands): 1.8 min (6,074 irreducible k-points) and 17 min (16,357 irreducible k-points) on 32 vCPUs.", "Together these used 12 vCPU-hours."]}}